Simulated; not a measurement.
{"formula": "NiCO4", "space_group": "P2_1", "property": "infrared spectrum", "method": {"name": "r²SCAN+U (U = 2.4 eV on Ni), from the harmonic vibrations at Γ and the Born charges, with those charges from Berry phases, and with the electronic permittivity in HSE06", "program": "dft", "known_error": "In our tests of r²SCAN on 200 measured infrared and Raman lines of 41 crystals, half of the frequencies were within 1.6% and nine in ten within 7%, soft ones worst, but no intensity was compared with a measurement; none of those tests was on a magnet."}, "notes": ["In our tests HSE06's electronic permittivity was 5% below the measured one in MnO, and 7 to 25% below PBEsol+U's in four oxides.", "By symmetry, the optical modes are 35A + 34B, seen in both Raman and infrared spectra.", "Only a few kinds of bond are examined in naming a mode's motion, so it may also stretch others.", "The lines are at their harmonic, transverse frequencies. Stability away from Γ wasn't calculated. Intensities are areas, averaged over directions and for a mole of the formula as it's written. A relative one has the largest as 100. Brackets give the direction of the field that is absorbed. Only the main shares of the kinetic energy are given.", "The remaining notes are on the crystal's structure and ground state.", "In our tests on oxides, the gap in r²SCAN with a U missed measured ones by 0.5 eV on average, and was about as often too wide as too narrow.", "r²SCAN+U can choose the wrong magnetic order, or give one to a crystal that really has none."], "caution": "The crystal's structure or ground state is in some doubt; see the notes after the results.", "values": {"infrared_active_lines": 69, "strongest_line_cm-1": 1316, "its_intensity_km_per_mol": 1730, "total_intensity_km_per_mol": 4128, "highest_polar_longitudinal_frequency_cm-1": 1645, "lines": [{"frequency_cm-1": 39, "symmetry": "A (∥ b)", "relative_intensity": 0, "raman_active": true, "kinetic_energy": "O 49%, Ni 43%"}, {"frequency_cm-1": 58, "symmetry": "A (∥ b)", "relative_intensity": 0, "raman_active": true, "kinetic_energy": "O 84%, Ni 15%", "motion": "shifts O₂ groups"}, {"frequency_cm-1": 74, "symmetry": "B (⊥ b)", "relative_intensity": 0, "raman_active": true, "kinetic_energy": "O 92%", "motion": "shifts O₂ groups"}, {"frequency_cm-1": 79, "symmetry": "A (∥ b)", "relative_intensity": 0, "raman_active": true, "kinetic_energy": "O 80%, Ni 20%"}, {"frequency_cm-1": 86, "symmetry": "A (∥ b)", "relative_intensity": 0, "raman_active": true, "kinetic_energy": "Ni 59%, O 37%"}, {"frequency_cm-1": 95, "symmetry": "B (⊥ b)", "relative_intensity": 0, "raman_active": true, "kinetic_energy": "Ni 49%, O 49%"}, {"frequency_cm-1": 100, "symmetry": "B (⊥ b)", "relative_intensity": 0, "raman_active": true, "kinetic_energy": "O 94%", "motion": "shifts O₂ groups"}, {"frequency_cm-1": 105, "symmetry": "A (∥ b)", "relative_intensity": 0, "raman_active": true, "kinetic_energy": "Ni 58%, O 41%"}, {"frequency_cm-1": 118, "symmetry": "A (∥ b)", "relative_intensity": 0, "raman_active": true, "kinetic_energy": "Ni 58%, O 36%"}, {"frequency_cm-1": 132, "symmetry": "A (∥ b)", "relative_intensity": 0, "raman_active": true, "kinetic_energy": "O 86%", "motion": "shifts O₂ groups"}, {"frequency_cm-1": 136, "symmetry": "B (⊥ b)", "relative_intensity": 0, "raman_active": true, "kinetic_energy": "O 85%"}, {"frequency_cm-1": 142, "symmetry": "B (⊥ b)", "relative_intensity": 0, "raman_active": true, "kinetic_energy": "O 74%, Ni 25%"}, {"frequency_cm-1": 142, "symmetry": "A (∥ b)", "relative_intensity": 0, "raman_active": true, "kinetic_energy": "O 97%", "motion": "turns O₂ groups"}, {"frequency_cm-1": 144, "symmetry": "B (⊥ b)", "relative_intensity": 0, "raman_active": true, "kinetic_energy": "O 63%, Ni 36%"}, {"frequency_cm-1": 155, "symmetry": "B (⊥ b)", "relative_intensity": 0, "raman_active": true, "kinetic_energy": "Ni 61%, O 36%"}, {"frequency_cm-1": 164, "symmetry": "A (∥ b)", "relative_intensity": 0, "raman_active": true, "kinetic_energy": "O 85%", "motion": "shifts CO₃ groups"}, {"frequency_cm-1": 167, "symmetry": "B (⊥ b)", "relative_intensity": 0, "raman_active": true, "kinetic_energy": "O 78%, Ni 16%"}, {"frequency_cm-1": 170, "symmetry": "A (∥ b)", "relative_intensity": 0, "raman_active": true, "kinetic_energy": "O 90%"}, {"frequency_cm-1": 174, "symmetry": "A (∥ b)", "relative_intensity": 0, "raman_active": true, "kinetic_energy": "O 79%, Ni 19%"}, {"frequency_cm-1": 175, "symmetry": "B (⊥ b)", "relative_intensity": 1, "raman_active": true, "kinetic_energy": "O 80%, Ni 17%", "motion": "turns CO₃ groups"}, {"frequency_cm-1": 196, "symmetry": "B (⊥ b)", "relative_intensity": 0, "raman_active": true, "kinetic_energy": "O 46%, Ni 46%"}, {"frequency_cm-1": 206, "symmetry": "A (∥ b)", "relative_intensity": 0, "raman_active": true, "kinetic_energy": "O 81%"}, {"frequency_cm-1": 217, "symmetry": "B (⊥ b)", "relative_intensity": 0, "raman_active": true, "kinetic_energy": "O 92%", "motion": "turns CO₃ groups"}, {"frequency_cm-1": 233, "symmetry": "B (⊥ b)", "relative_intensity": 0, "raman_active": true, "kinetic_energy": "O 67%, Ni 22%"}, {"frequency_cm-1": 242, "symmetry": "B (⊥ b)", "relative_intensity": 0, "raman_active": true, "kinetic_energy": "O 89%", "motion": "turns O₂ groups"}, {"frequency_cm-1": 243, "symmetry": "A (∥ b)", "relative_intensity": 0, "raman_active": true, "kinetic_energy": "O 91%", "motion": "turns O₂ groups"}, {"frequency_cm-1": 254, "symmetry": "A (∥ b)", "relative_intensity": 0, "raman_active": true, "kinetic_energy": "O 66%, Ni 28%"}, {"frequency_cm-1": 256, "symmetry": "B (⊥ b)", "relative_intensity": 3, "raman_active": true, "kinetic_energy": "O 67%, Ni 27%"}, {"frequency_cm-1": 266, "symmetry": "B (⊥ b)", "relative_intensity": 0, "raman_active": true, "kinetic_energy": "O 71%, Ni 17%", "motion": "shifts CO₃ groups"}, {"frequency_cm-1": 267, "symmetry": "A (∥ b)", "relative_intensity": 6, "raman_active": true, "kinetic_energy": "O 53%, Ni 41%"}, {"frequency_cm-1": 271, "symmetry": "A (∥ b)", "relative_intensity": 0, "raman_active": true, "kinetic_energy": "O 78%", "motion": "shifts CO₃ groups"}, {"frequency_cm-1": 274, "symmetry": "A (∥ b)", "relative_intensity": 0, "raman_active": true, "kinetic_energy": "O 63%, Ni 35%"}, {"frequency_cm-1": 310, "symmetry": "B (⊥ b)", "relative_intensity": 0, "raman_active": true, "kinetic_energy": "O 52%, Ni 42%"}, {"frequency_cm-1": 322, "symmetry": "A (∥ b)", "relative_intensity": 0, "raman_active": true, "kinetic_energy": "O 57%, Ni 33%", "motion": "shifts CO₃ groups"}, {"frequency_cm-1": 322, "symmetry": "B (⊥ b)", "relative_intensity": 11, "raman_active": true, "kinetic_energy": "O 57%, Ni 36%", "motion": "stretches Ni–O"}, {"frequency_cm-1": 330, "symmetry": "B (⊥ b)", "relative_intensity": 1, "raman_active": true, "kinetic_energy": "O 83%", "motion": "turns CO₃ groups"}, {"frequency_cm-1": 332, "symmetry": "A (∥ b)", "relative_intensity": 0, "raman_active": true, "kinetic_energy": "O 88%", "motion": "turns CO₃ groups"}, {"frequency_cm-1": 355, "symmetry": "A (∥ b)", "relative_intensity": 2, "raman_active": true, "kinetic_energy": "O 60%, Ni 30%", "motion": "stretches Ni–O"}, {"frequency_cm-1": 360, "symmetry": "A (∥ b)", "relative_intensity": 0, "raman_active": true, "kinetic_energy": "O 61%, Ni 29%", "motion": "stretches Ni–O"}, {"frequency_cm-1": 362, "symmetry": "B (⊥ b)", "relative_intensity": 0, "raman_active": true, "kinetic_energy": "O 75%, C 15%", "motion": "shifts CO₃ groups"}, {"frequency_cm-1": 376, "symmetry": "B (⊥ b)", "relative_intensity": 6, "raman_active": true, "kinetic_energy": "O 61%, Ni 30%", "motion": "stretches Ni–O"}, {"frequency_cm-1": 399, "symmetry": "B (⊥ b)", "relative_intensity": 0, "raman_active": true, "kinetic_energy": "O 75%, Ni 23%", "motion": "turns CO₃ groups"}, {"frequency_cm-1": 403, "symmetry": "A (∥ b)", "relative_intensity": 0, "raman_active": true, "kinetic_energy": "O 74%, Ni 24%", "motion": "turns CO₃ groups"}, {"frequency_cm-1": 664, "symmetry": "A (∥ b)", "relative_intensity": 0, "raman_active": true, "kinetic_energy": "O 89%", "motion": "bends CO₃ groups"}, {"frequency_cm-1": 670, "symmetry": "A (∥ b)", "relative_intensity": 0, "raman_active": true, "kinetic_energy": "O 89%", "motion": "bends CO₃ groups"}, {"frequency_cm-1": 670, "symmetry": "B (⊥ b)", "relative_intensity": 0, "raman_active": true, "kinetic_energy": "O 87%", "motion": "bends CO₃ groups"}, {"frequency_cm-1": 672, "symmetry": "B (⊥ b)", "relative_intensity": 0, "raman_active": true, "kinetic_energy": "O 88%", "motion": "bends CO₃ groups"}, {"frequency_cm-1": 729, "symmetry": "B (⊥ b)", "relative_intensity": 0, "raman_active": true, "kinetic_energy": "O 90%", "motion": "bends CO₃ groups"}, {"frequency_cm-1": 730, "symmetry": "A (∥ b)", "relative_intensity": 0, "raman_active": true, "kinetic_energy": "O 90%", "motion": "bends CO₃ groups"}, {"frequency_cm-1": 741, "symmetry": "B (⊥ b)", "relative_intensity": 0, "raman_active": true, "kinetic_energy": "O 91%", "motion": "bends CO₃ groups"}, {"frequency_cm-1": 742, "symmetry": "A (∥ b)", "relative_intensity": 0, "raman_active": true, "kinetic_energy": "O 90%", "motion": "bends CO₃ groups"}, {"frequency_cm-1": 840, "symmetry": "B (⊥ b)", "relative_intensity": 0, "raman_active": true, "kinetic_energy": "C 75%, O 25%", "motion": "bends CO₃ groups"}, {"frequency_cm-1": 840, "symmetry": "A (∥ b)", "relative_intensity": 0, "raman_active": true, "kinetic_energy": "C 75%, O 25%", "motion": "bends CO₃ groups"}, {"frequency_cm-1": 843, "symmetry": "A (∥ b)", "relative_intensity": 0, "raman_active": true, "kinetic_energy": "C 74%, O 26%", "motion": "bends CO₃ groups"}, {"frequency_cm-1": 843, "symmetry": "B (⊥ b)", "relative_intensity": 6, "raman_active": true, "kinetic_energy": "C 73%, O 26%", "motion": "bends CO₃ groups"}, {"frequency_cm-1": 1095, "symmetry": "B (⊥ b)", "relative_intensity": 0, "raman_active": true, "kinetic_energy": "O 97%", "motion": "stretches C–O symmetrically"}, {"frequency_cm-1": 1098, "symmetry": "A (∥ b)", "relative_intensity": 3, "raman_active": true, "kinetic_energy": "O 97%", "motion": "stretches C–O symmetrically"}, {"frequency_cm-1": 1110, "symmetry": "B (⊥ b)", "relative_intensity": 0, "raman_active": true, "kinetic_energy": "O 99%", "motion": "stretches C–O symmetrically"}, {"frequency_cm-1": 1112, "symmetry": "A (∥ b)", "relative_intensity": 0, "raman_active": true, "kinetic_energy": "O 98%", "motion": "stretches C–O symmetrically"}, {"frequency_cm-1": 1316, "symmetry": "B (⊥ b)", "relative_intensity": 100, "raman_active": true, "kinetic_energy": "C 76%, O 24%", "motion": "stretches C–O antisymmetrically"}, {"frequency_cm-1": 1335, "symmetry": "A (∥ b)", "relative_intensity": 0, "raman_active": true, "kinetic_energy": "C 76%, O 24%", "motion": "stretches C–O antisymmetrically"}, {"frequency_cm-1": 1426, "symmetry": "A (∥ b)", "relative_intensity": 40, "raman_active": true, "kinetic_energy": "C 72%, O 28%", "motion": "stretches C–O antisymmetrically"}, {"frequency_cm-1": 1450, "symmetry": "B (⊥ b)", "relative_intensity": 1, "raman_active": true, "kinetic_energy": "C 71%, O 29%", "motion": "stretches C–O antisymmetrically"}, {"frequency_cm-1": 1517, "symmetry": "A (∥ b)", "relative_intensity": 0, "raman_active": true, "kinetic_energy": "C 69%, O 31%", "motion": "stretches C–O antisymmetrically"}, {"frequency_cm-1": 1567, "symmetry": "A (∥ b)", "relative_intensity": 39, "raman_active": true, "kinetic_energy": "C 69%, O 31%", "motion": "stretches C–O antisymmetrically"}, {"frequency_cm-1": 1570, "symmetry": "B (⊥ b)", "relative_intensity": 0, "raman_active": true, "kinetic_energy": "C 62%, O 38%", "motion": "stretches C–O antisymmetrically"}, {"frequency_cm-1": 1600, "symmetry": "A (∥ b)", "relative_intensity": 0, "raman_active": true, "kinetic_energy": "O 99%", "motion": "stretches O–O"}, {"frequency_cm-1": 1603, "symmetry": "B (⊥ b)", "relative_intensity": 0, "raman_active": true, "kinetic_energy": "O 93%", "motion": "stretches O–O"}, {"frequency_cm-1": 1622, "symmetry": "B (⊥ b)", "relative_intensity": 12, "raman_active": true, "kinetic_energy": "C 68%, O 32%", "motion": "stretches C–O antisymmetrically"}]}, "structure": {"cell": {"a": 3.093, "b": 8.851, "c": 9.189, "beta": 90.71}, "sites": [["Ni", "2a", 0.109, 0, 0.3778], ["Ni", "2a", 0.1116, 0.8595, 0.8722], ["C", "2a", 0.3029, 0.3209, 0.4055], ["C", "2a", 0.3064, 0.5303, 0.9024], ["O", "2a", 0.0515, 0.7164, 0.2334], ["O", "2a", 0.1187, 0.2068, 0.4572], ["O", "2a", 0.1302, 0.6488, 0.946], ["O", "2a", 0.1356, 0.0982, 0.7537], ["O", "2a", 0.3783, 0.4195, 0.9931], ["O", "2a", 0.3791, 0.4373, 0.4884], ["O", "2a", 0.3902, 0.3306, 0.268], ["O", "2a", 0.391, 0.5068, 0.7654]], "relaxed_in": "r²SCAN+U (U = 2.4 eV on Ni)", "starting_structure": "a calculated one from the Alexandria database"}, "ground_state": {"method": "r²SCAN+U", "program": "dft", "energy_above_hull_meV_per_atom": 106, "magnetic_order": "ferrimagnetic"}, "notes_on_the_results": {"notes": ["The Born charges, as means over directions and each element's atoms, are 2.26 for Ni, 2.48 for C and −1.19 for O. A line's dipole needn't follow from the mean Born charges, since their principal values run from 0.44 to 3.77 for C and from −3.08 to 0.21 for O.", "The remaining notes are on the crystal's structure and ground state.", "The crystal's relaxation began in space group P2_1/c with 24 atoms in the primitive cell, and didn't keep that symmetry.", "The crystal holds O₂ or O₃ units that are hardly reduced. They gain from oxygen's fitted energy without having reacted, so it looks more stable than it is."]}, "run_times": {"this_property": ["r²SCAN+U finite-difference Γ-point phonons with their ground state (24 atoms, 56 k-points, spin-polarised): 11 min on 16 vCPUs (AMD EPYC).", "r²SCAN+U single point with Berry-phase polarisation, 73 runs (24 atoms, 160 k-points, spin-polarised): 29 s to 2.3 min each on 16 vCPUs, summing to 76 min.", "HSE06 single point (24 atoms, 20 k-points, spin-polarised): 90 s on 16 vCPUs (Intel Xeon).", "HSE06 DFPT permittivity and Born charges with their ground state (24 atoms, 20 k-points, further k-points of its own for the field's response, spin-polarised): 10 min on 32 vCPUs (Intel Xeon).", "Together these used 29 vCPU-hours."]}}